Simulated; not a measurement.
{"formula": "Fe3Ir2Pd", "space_group": "P4/mmm", "property": "relaxed structure and formation energy", "method": {"name": "r²SCAN", "program": "dft", "known_error": "On magnetic metals in our tests, it missed measured formation enthalpies by 0.08 eV per atom and volumes by 2% on average. Its competing phases and elements may have used any of our builds. Put on one zero, their energies agreed within 0.13 meV per atom in nine of ten, but about one magnetic run in fifty ended in another state."}, "notes": ["A learned potential took the relaxation's first steps, and DFT finished it. No distortion of lower symmetry was looked for, except any that an order of spins or orbitals brings, so the crystal may be unstable against one.", "The values with spin–orbit coupling rest on a further run, with no atom moved and the spins started along c. All the others leave it out.", "The hull is built from a list of measured and predicted phases of these elements, in the same method. Most of those were relaxed by a learned potential and then loosely by DFT, which in a few left the potential's cell as it was.", "In our tests the cohesive energies of 22 transition metals missed by 0.4 eV per atom on average, and a compound carries its elements' errors in proportion.", "The states at the Fermi level are averaged over about 0.1 eV.", "A label such as Fe1 counts that element's sites, in the structure's order.", "The formation energy is relative to ferromagnetic bcc Fe, fcc Ir and fcc Pd (ferromagnetic in r²SCAN, unlike the real metal; the moments lower that metal by about 10 meV per Pd atom).", "Our list of phases has no other structure of this formula, so none was compared.", "r²SCAN puts the magnetic metals Cr, Fe and Co too low in energy beside many of their compounds, so one that has been made can seem unstable, most of all where that element is among its competing phases. In our tests, the formation energies of CoSb, Co₂P, Zr₂Co, HfCo₂, FeGe, FeSi and Cr₃Si lay about 0.1 to 0.2 eV per atom above measured ones, but those of Pt's alloys with Cr or Fe (CrPt₃, FePt, FePt₃ and Fe₃Pt) lay about as far below.", "r²SCAN can give a metal moments that are too large, or that the real one lacks, and can choose the wrong order."], "values": {"formation_energy_eV_per_atom": -0.183, "energy_above_hull_meV_per_atom": 2, "cohesive_energy_eV_per_atom": 5.57, "band_gap_eV": 0.0, "states_at_fermi_level_per_eV_per_atom": 0.59, "unenhanced_sommerfeld_coefficient_mJ_per_K2_per_mol_of_atoms": 1.4, "density_g_per_cm3": 13.5, "volume_Å3_per_atom": 13.49, "magnetic_order": "antiferromagnetic", "kind_of_order_is_decided_in_this_method": true, "net_moment_μB_per_formula_unit": 0.0, "formation_energy_with_spin_orbit_eV_per_atom": -0.178, "band_gap_with_spin_orbit_eV": 0.0, "states_at_fermi_level_with_spin_orbit_per_eV_per_atom": 0.61, "dimensions_of_bonding": 3, "is_polar": false, "nearest_neighbours_Å": {"Fe–Ir": 2.57, "Fe–Pd": 2.68}, "neighbours": {"Fe1": "8 Ir at 2.62 Å and 4 Fe at 2.80 Å [cuboctahedron]", "Fe2": "4 Ir at 2.57 Å, 4 Pd at 2.68 Å and 4 Fe at 2.80 Å [cuboctahedron]", "Ir": "8 Fe (4 at 2.57 and 4 at 2.62 Å) and 4 Ir at 2.80 Å [cuboctahedron]", "Pd": "8 Fe at 2.68 Å and 4 Pd at 2.80 Å [cuboctahedron]"}, "shortest_distances_of_other_pairs_Å": {"Ir–Pd": 3.44}, "lowest_mixture_of_other_formulas": [{"formula": "FeIr", "space_group": "Pm-3m", "share_of_atoms": 0.583, "formation_energy_eV_per_atom": -0.2, "structure_is_by_analogy": true}, {"formula": "FePd2", "space_group": "I4/mmm", "share_of_atoms": 0.25, "formation_energy_eV_per_atom": -0.161, "structure_is_from": "Alexandria"}, {"formula": "Fe3Ir", "space_group": "P4/mmm", "share_of_atoms": 0.167, "formation_energy_eV_per_atom": -0.164, "structure_is_by_analogy": true}], "energy_above_that_mixture_meV_per_atom": 2}, "structure": {"cell": {"a": 2.803, "c": 10.303}, "sites": [["Fe", "1a", 0, 0, 0], ["Fe", "2g", 0, 0, 0.3255], ["Ir", "2h", 0.5, 0.5, 0.166], ["Pd", "1d", 0.5, 0.5, 0.5]], "relaxed_in": "r²SCAN", "before_relaxation": {"source": "a calculated one from the Alexandria database", "space_group": "P4/mmm", "cell": {"a": 2.699, "c": 11.03}, "sites": [["Fe", "1a", 0, 0, 0], ["Fe", "2g", 0, 0, 0.3277], ["Ir", "2h", 0.5, 0.5, 0.1608], ["Pd", "1d", 0.5, 0.5, 0.5]]}}, "run_times": {"relaxation_and_ground_state": ["The learned potential PET-OMat, first guess at the structure, which DFT may not use (6 atoms): 10 s on 4 vCPUs (AMD EPYC).", "r²SCAN single point, 17 runs: from 9 s (6 atoms, 512 k-points, light settings) to 35 s (12 atoms, 256 k-points, spin-polarised, light settings) on 4 vCPUs (AMD EPYC), summing to 6.2 min.", "r²SCAN single point (12 atoms, 675 k-points, spin-polarised): 16 s on 16 vCPUs (AMD EPYC).", "r²SCAN relaxation, 4 runs (spin-polarised): from 8 s (6 atoms, 486 k-points, 5 steps) to 15 s (12 atoms, 240 k-points, 5 steps) on 16 vCPUs (AMD EPYC), summing to 45 s.", "r²SCAN single point with band energies (12 atoms, 675 k-points, bands at 157 k-points, spin-polarised): 26 s on 16 vCPUs (AMD EPYC).", "r²SCAN single point with density of states (12 atoms, 144 k-points, 1,152-point k-mesh for the density of states, spin-polarised): 14 s on 16 vCPUs (AMD EPYC).", "r²SCAN+SOC single point with density of states (12 atoms, 144 k-points, 1,152-point k-mesh for the density of states): 45 s on 16 vCPUs (AMD EPYC).", "Together these used 64 vCPU-minutes."]}}